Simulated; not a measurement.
{"formula": "CaBe(PO4)F", "space_group": "P2_1/c", "property": "large polarons", "method": {"name": "r²SCAN, by Fröhlich's model and Feynman's solution of it, from the band masses, the Born charges and the vibrations at Γ", "program": "dft", "known_error": "In our tests on six simple semiconductors and halides, the electrons' coupling lay within 20% of the value that follows from measurements in five (listed by Devreese, arXiv:cond-mat/0004497) and was half of it in CuCl (whose measured phonon we took from memory), and holes, edges of d or f bands and compounds of Pb, Bi or Po weren't tested."}, "notes": ["Masses are in electron masses, at the polar phonons' energy from each band edge, and α is the Fröhlich coupling. The model leaves out short-range forces, which can trap a carrier whatever its α.", "Here k is in the reciprocal vectors of the cell that is given.", "The remaining notes are on the crystal's structure and ground state.", "The gap in r²SCAN is typically 20 to 30% too narrow, by our tests."], "caution": "Some of these results are doubtful; see the notes after them.", "values": {"electron_frohlich_coupling": 2.84, "electron_polaron_binding_meV": 209, "electron_polaron_mass_m_e": 1.1, "hole_frohlich_coupling": 11.0, "hole_polaron_binding_meV": null, "hole_polaron_mass_m_e": null, "mean_longitudinal_polar_phonon_meV": 71}, "structure": {"cell": {"a": 4.741, "b": 7.668, "c": 9.728, "beta": 91.18}, "sites": [["Ca", "4e", 0.0041, 0.1113, 0.1704], ["Be", "4e", 0.4552, 0.0864, 0.6618], ["P", "4e", 0.4757, 0.7293, 0.5813], ["O", "4e", 0.2464, 0.601, 0.5395], ["O", "4e", 0.3179, 0.1546, 0.8067], ["O", "4e", 0.3394, 0.6079, 0.1464], ["O", "4e", 0.348, 0.2178, 0.5434], ["F", "4e", 0.2158, 0.5937, 0.8255]], "relaxed_in": "r²SCAN", "starting_structure": "a calculated one from the Materials Project"}, "ground_state": {"method": "r²SCAN", "program": "dft", "energy_above_hull_meV_per_atom": 0, "magnetic_order": "none"}, "notes_on_the_results": {"notes": ["ε∞ is 2.57 and ε₀ is 6.97, and 1/ε∞ − 1/ε₀, as a mean over directions, is 0.246. The longitudinal polar modes that screen most lie between 33 and 146 meV. One mean stands for them only roughly.", "Electrons, at Γ: the conductivity mass is 0.63, and α uses ⟨√m⟩² = 0.63. Summed over the polar modes, α is 2.84, and with a mean phonon of 71 meV the length √(ħ/2mω) is 9.2 Å. The polaron is bound by 209 meV, and its mass is 1.1.", "Holes, at the zone-boundary point k = (0.5, 0, 0): the conductivity mass is 8.8, and α uses ⟨√m⟩² = 9.6. Summed over the polar modes, α is 11.04, and with a mean phonon of 72 meV the length √(ħ/2mω) is 2.4 Å. The polaron is bound by 1130 meV, and its mass is 2700. With the band's anisotropy, the coupling is taken to add to the polaron's mass as α = 12.22 would in a round band. By direction and band, the masses run from about 5.5 to 20 or more, so one mass stands for them only roughly. The polaron's binding and mass count as no value, since so strongly coupled a carrier may well trap itself and hop, which a large polaron's model doesn't describe. Another valley at the zone-boundary point k = (0, 0.5, 0.5), 0.08 eV further from the gap, is left out."]}, "run_times": {"this_property": ["r²SCAN DFPT Γ-point phonons, permittivity and Born charges with their ground state (32 atoms, 36 k-points, further k-points of its own for the field's response): 56 s on 16 vCPUs (AMD EPYC).", "r²SCAN single point with band energies, 5 runs (32 atoms, 36 k-points): from 6 s (bands at 15 k-points) to 25 s (bands at 105 k-points) on 16 vCPUs, summing to 73 s.", "Together these used 34 vCPU-minutes."]}}